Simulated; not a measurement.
{"material": "an amorphous solid of 82.9% SiO₂, 11.5% B₂O₃, 4.3% Na₂O, 1.3% Al₂O₃ by moles", "nominal_atomic_percent": {"Al": 0.78, "B": 7.09, "Na": 2.63, "O": 64.04, "Si": 25.46}, "how_its_cells_were_made": "The learned potential PET-MAD-S 1.6 cooled 6 melts of about 99 atoms (starting temperature 4400 to 4500 K) at 120 K/ps, with its pressure corrected to DFT's, to 45% of their starting temperature, and then to 300 K in a few ps. VASP, in r²SCAN+rVV10 without spin, then relaxed each glass's atoms and volume at 0 K. Springs kept the hot anions from pairing. So fast a quench leaves more disorder than a real glass has, and the composition may really crystallise or unmix.", "cell": "Number 4 of 6. One cell's values scatter about the glass's.", "atoms_in_the_cell": {"Al": 1, "B": 7, "Na": 4, "O": 64, "Si": 25}, "structure": {"method": "A learned potential's quench, last relaxed in r²SCAN+rVV10 by our DFT code.", "cubic_cell_side_angstrom": 11.187, "positions_angstrom": {"Al": [[3.15, 9.47, 8.22]], "B": [[8.24, 4.23, 3.14], [4.76, 9.35, 2.0], [7.64, 0.16, 8.78], [6.58, 2.19, 3.48], [6.72, 6.68, 7.49], [5.76, 7.45, 2.9], [10.76, 0.92, 1.3]], "Na": [[8.2, 0.42, 5.35], [1.38, 8.88, 3.0], [3.35, 0.65, 3.31], [3.48, 8.17, 5.14]], "O": [[0.82, 5.95, 2.0], [8.01, 9.82, 2.26], [5.47, 10.49, 2.25], [8.73, 10.71, 9.32], [0.93, 0.31, 6.46], [4.13, 9.18, 0.83], [10.22, 8.68, 2.96], [5.43, 2.2, 11.17], [2.15, 9.12, 6.83], [6.34, 2.3, 4.93], [3.15, 2.1, 1.29], [7.25, 0.46, 0.65], [2.29, 10.26, 4.45], [4.75, 4.26, 1.37], [0.28, 4.38, 8.86], [0.15, 10.62, 9.52], [4.73, 8.38, 2.99], [1.69, 3.89, 0.07], [6.74, 7.51, 3.85], [7.3, 3.3, 2.96], [6.35, 4.24, 9.1], [0.1, 4.97, 4.23], [2.67, 11.06, 8.72], [1.93, 7.03, 4.12], [3.2, 6.3, 1.02], [4.83, 9.5, 7.72], [5.33, 2.02, 2.68], [2.86, 4.48, 6.16], [11.14, 9.35, 5.34], [8.9, 3.78, 8.55], [7.82, 6.18, 8.12], [5.76, 6.55, 1.88], [8.68, 4.64, 4.38], [4.82, 3.01, 7.05], [7.13, 10.91, 7.56], [8.55, 9.14, 5.0], [9.81, 9.52, 0.32], [10.17, 4.88, 6.57], [7.09, 1.25, 9.38], [2.43, 4.41, 3.53], [0.59, 1.79, 1.56], [10.13, 0.89, 0.07], [3.68, 4.55, 8.76], [5.44, 6.37, 7.9], [10.38, 11.18, 2.26], [5.1, 5.99, 10.53], [10.78, 2.39, 7.29], [1.63, 8.24, 0.85], [1.51, 1.64, 10.28], [7.35, 0.92, 3.31], [1.21, 2.62, 5.2], [0.9, 6.18, 10.62], [8.01, 2.92, 0.14], [3.71, 2.4, 4.78], [2.1, 10.58, 0.08], [8.23, 5.38, 10.59], [6.14, 9.71, 5.42], [8.78, 4.79, 1.99], [4.89, 0.55, 6.27], [2.97, 8.54, 9.71], [10.37, 4.09, 0.04], [2.24, 2.45, 7.61], [9.84, 6.97, 5.01], [6.92, 7.46, 6.41]], "Si": [[1.37, 5.7, 3.52], [1.02, 1.89, 6.65], [4.7, 5.79, 0.9], [9.6, 9.77, 1.92], [9.96, 10.71, 10.37], [7.09, 8.43, 5.16], [4.69, 2.67, 1.35], [2.74, 9.09, 11.18], [5.1, 5.28, 9.09], [1.74, 2.35, 0.52], [9.98, 5.36, 5.04], [5.7, 10.46, 6.83], [1.64, 6.62, 0.8], [2.52, 3.52, 4.86], [8.82, 4.29, 0.46], [10.01, 8.5, 4.6], [10.34, 3.87, 7.8], [4.99, 2.07, 5.74], [3.36, 3.62, 7.46], [6.99, 11.07, 2.13], [1.62, 0.09, 9.86], [6.97, 1.76, 10.92], [0.48, 4.63, 10.45], [1.4, 10.08, 5.75], [7.85, 4.88, 9.1]]}}, "density": {"method": "The volume that VASP's r²SCAN+rVV10 gave after the learned potential's quench.", "known_error": "It was 4% from the measured density (root mean square) in 45 oxide glasses and dense films.", "g_per_cm3": 2.28}, "thermal_conductivity": {"method": "Calculated by the harmonic theory of Allen and Feldman, in r²SCAN+rVV10 without spin, by our plane-wave PAW DFT code. That relaxed the cell's atoms again at its volume, to 0.003 eV/Å, and found its force constants by perturbation theory, at 500 eV and Γ. They were interpolated to 4×4×4 wavevectors, with the long-ranged forces of the Born charges. A mode's diffusivity sums its couplings to the others by the heat flux, and we gave that sum's delta function a Gaussian's standard deviation of 1.5 meV, which is four spacings of the lower half of the modes. The modes have Bose–Einstein statistics, and the structure is frozen at every temperature. Anharmonicity, the long free paths of sound waves, any electrons' heat and a film's interfaces are left out.", "known_error": "It usually reads low, and it failed its check on films. For about 55 bulk oxide glasses at room temperature, it gave a median 0.8 of the measured value, and 0.65 to 1.1 for eight in ten. About a quarter of those were measured as diffusivities, which we multiplied by our own heat capacities. For 19 oxide and nitride films the median was 0.8 too, but that range was 0.5 to 1.6, and it predicted the changes between one laboratory's films no better than assuming none. In–Zn and In–Ga–Zn oxides read 0.45 to 0.75, and no oxide of Hf or Zr could be checked. Other temperatures are nearly unchecked, and the cold values can be much lower still, as Si₃N₄'s was at 100 K.", "at_300_k_w_per_m_k": 0.835, "along_x_y_and_z_at_300_k_w_per_m_k": [0.857, 0.737, 0.912], "by_temperature_w_per_m_k": {"100 K": 0.412, "150 K": 0.571, "200 K": 0.685, "250 K": 0.77, "300 K": 0.835, "400 K": 0.926, "500 K": 0.985, "600 K": 1.02}}, "dielectric_response": {"method": "Perturbation theory in r²SCAN+rVV10 by our DFT code, on a shifted 2×2×2 mesh, with the ions' part from the harmonic modes at Γ. One soft mode can dominate that part in a cell.", "known_error": "These weren't themselves checked against measurements. In 356 oxide cells both constants were a median 2% above those of a method in VASP, whose static constant erred by about 25% against measured oxides. That one was 1.6 to 1.8 times too high for five of nine films with much La or Zr, and only 0.4 to 0.6 of the four highest measured constants, those of Nb₂O₅, SrTa₂O₆, LaLuO₃ and a bismuth borate.", "electronic_dielectric_constant": 2.2, "static_dielectric_constant": 4.47, "mean_born_charges_e": {"Al": 2.6, "B": 2.29, "Na": 1.08, "O": -1.6, "Si": 3.18}}, "run_times": ["r²SCAN+rVV10 relaxation, perturbation theory with a field and Allen–Feldman sums in our DFT code (101 atoms): 407 s on 16 vCPUs (AMD EPYC)."]}